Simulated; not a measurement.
{"series": "A molecule breaks one of a surface atom's bonds (the etchant: CH₂F₂; the proton's relay: none; the surface: α-cristobalite SiO₂(101) with 4.9 single silanols per nm²; the site: 1; the atom's end groups at first: F; the kind of bond: one to the solid; the earlier steps' gas: HF)", "what_changes": "the number of earlier steps on that atom", "about": "These values are gathered from the members' own records, and the series may have further members that aren't given here. A pair of members is compared in the methods that have both. The methods disagree on it if two put it in opposite orders, each by more than any stated margin, and it's otherwise too close to tell if one is within that margin. Signs are counted likewise. A percentage is null where the mean size is within the margin. Agreement between methods doesn't show that they're right.", "quantities": [{"quantity": "the barrier from the lowest earlier minimum on the surface to the saddle, in eV", "methods_and_checks": ["Plane-wave PAW DFT on slabs in VASP 6.6.1, with no zero-point terms. A learned potential proposed the structures, r²SCAN+rVV10 converged them, and any other method is a single point on those. Where 17 saddles from the same search were set against experiments, mostly for small molecules on silicon and metals, r²SCAN+rVV10's energy from the gas was off by 0.38 eV on average (70% of their mean size), and too low in 16. Against seven measured activation energies of eliminations from silanes, halodisilanes and germanes in the gas, r²SCAN+rVV10 with zero-point terms was off by 0.18 eV on average (8%), and missed our mark on the changes between like reactions (0.28 eV off, or about 100% of their mean size). On those molecules ωB97M-V (7%) and CCSD(T) (5%) met our marks. The highest step of one atom's removal didn't predict the measured activation energies of eight whole etches of Si and SiO₂, and missed our mark. Three of those, all by halogens or their atoms, had a stage for which no path to a stable product was found, and the other five were off by 0.8 eV on average (about 80%). These checks, and any counts of repeated searches, are from calculations in our DFT code, another code. The quickest 26 of 28 steps that were searched afresh in both codes had the same sort of outcome, though in one a search found only a part of the path. Their r²SCAN+rVV10 barriers and other energies differed by a mean 0.018 eV (under 2%), and by at most 0.05 eV but for two reaction energies (0.13 and 0.28 eV), whose searches probably found different products. The other 2 weren't compared. RPBE has no dispersion term, so can put a state that dispersion binds, as it does a large adsorbed molecule, far too high. The methods' agreement is therefore also counted without it. A value “on a cluster” is a hybrid's on the slab, corrected to the named method on a cluster that is cut from it, and so isn't independent of that hybrid's."], "members": [{"member": "1, (*O)₂SiF₂, bond to *O (a back bond)", "r²SCAN+rVV10": 2.28, "CCSD(T) on a cluster": 2.62, "HSE06-D3(BJ)": 2.55, "rev-vdW-DF2": 2.2, "RPBE": 2.57, "ωB97M-V on a cluster": 2.46}, {"member": "2, (*O)SiF₃, bond to *O (a back bond)", "r²SCAN+rVV10": 2.39, "CCSD(T) on a cluster": 2.73, "HSE06-D3(BJ)": 2.73, "rev-vdW-DF2": 2.41, "RPBE": 3.32, "ωB97M-V on a cluster": 2.54}], "agreement": {"margin": 0.03, "all methods but CCSD(T) on a cluster and RPBE and ωB97M-V on a cluster": {"on_each_member's_sign": {"agree": 2, "disagree": 0}, "on_each_pair's_order": {"agree": 1, "disagree": 0}}, "all methods": {"on_each_member's_sign": {"agree": 2, "disagree": 0}, "on_each_pair's_order": {"agree": 1, "disagree": 0}}, "HSE06-D3(BJ) against r²SCAN+rVV10": {"on_each_member's_sign": {"agree": 2, "disagree": 0}, "on_each_pair's_order": {"agree": 1, "disagree": 0}, "mean_difference": 0.305, "mean_absolute_difference_as_percent_of_the_mean_size": 13.1, "mean_absolute_difference_in_changes_between_members_as_percent_of_their_mean_size": 63.6}, "rev-vdW-DF2 against r²SCAN+rVV10": {"on_each_member's_sign": {"agree": 2, "disagree": 0}, "on_each_pair's_order": {"agree": 1, "disagree": 0}, "mean_difference": -0.03, "mean_absolute_difference_as_percent_of_the_mean_size": 2.1, "mean_absolute_difference_in_changes_between_members_as_percent_of_their_mean_size": 90.9}, "CCSD(T) on a cluster against r²SCAN+rVV10": {"on_each_member's_sign": {"agree": 2, "disagree": 0}, "on_each_pair's_order": {"agree": 1, "disagree": 0}, "mean_difference": 0.34, "mean_absolute_difference_as_percent_of_the_mean_size": 14.6, "mean_absolute_difference_in_changes_between_members_as_percent_of_their_mean_size": 0.0}, "RPBE against r²SCAN+rVV10": {"on_each_member's_sign": {"agree": 2, "disagree": 0}, "on_each_pair's_order": {"agree": 1, "disagree": 0}, "mean_difference": 0.61, "mean_absolute_difference_as_percent_of_the_mean_size": 26.1, "mean_absolute_difference_in_changes_between_members_as_percent_of_their_mean_size": 581.8}, "ωB97M-V on a cluster against r²SCAN+rVV10": {"on_each_member's_sign": {"agree": 2, "disagree": 0}, "on_each_pair's_order": {"agree": 1, "disagree": 0}, "mean_difference": 0.165, "mean_absolute_difference_as_percent_of_the_mean_size": 7.1, "mean_absolute_difference_in_changes_between_members_as_percent_of_their_mean_size": 27.3}}}, {"quantity": "the largest rise on the whole way from the reactants to the products, any desorption included, in eV", "methods_and_checks": ["Plane-wave PAW DFT on slabs in VASP 6.6.1, with no zero-point terms. A learned potential proposed the structures, r²SCAN+rVV10 converged them, and any other method is a single point on those. Where 17 saddles from the same search were set against experiments, mostly for small molecules on silicon and metals, r²SCAN+rVV10's energy from the gas was off by 0.38 eV on average (70% of their mean size), and too low in 16. Against seven measured activation energies of eliminations from silanes, halodisilanes and germanes in the gas, r²SCAN+rVV10 with zero-point terms was off by 0.18 eV on average (8%), and missed our mark on the changes between like reactions (0.28 eV off, or about 100% of their mean size). On those molecules ωB97M-V (7%) and CCSD(T) (5%) met our marks. The highest step of one atom's removal didn't predict the measured activation energies of eight whole etches of Si and SiO₂, and missed our mark. Three of those, all by halogens or their atoms, had a stage for which no path to a stable product was found, and the other five were off by 0.8 eV on average (about 80%). These checks, and any counts of repeated searches, are from calculations in our DFT code, another code. The quickest 26 of 28 steps that were searched afresh in both codes had the same sort of outcome, though in one a search found only a part of the path. Their r²SCAN+rVV10 barriers and other energies differed by a mean 0.018 eV (under 2%), and by at most 0.05 eV but for two reaction energies (0.13 and 0.28 eV), whose searches probably found different products. The other 2 weren't compared. RPBE has no dispersion term, so can put a state that dispersion binds, as it does a large adsorbed molecule, far too high. The methods' agreement is therefore also counted without it. A value “on a cluster” is a hybrid's on the slab, corrected to the named method on a cluster that is cut from it, and so isn't independent of that hybrid's."], "members": [{"member": "1, (*O)₂SiF₂, bond to *O (a back bond)", "r²SCAN+rVV10": 2.28, "CCSD(T) on a cluster": 2.62, "HSE06-D3(BJ)": 2.55, "rev-vdW-DF2": 2.2, "RPBE": 2.64, "ωB97M-V on a cluster": 2.46}, {"member": "2, (*O)SiF₃, bond to *O (a back bond)", "r²SCAN+rVV10": 2.39, "CCSD(T) on a cluster": 2.73, "HSE06-D3(BJ)": 2.73, "rev-vdW-DF2": 2.41, "RPBE": 3.32, "ωB97M-V on a cluster": 2.54}], "agreement": {"margin": 0.03, "all methods but CCSD(T) on a cluster and RPBE and ωB97M-V on a cluster": {"on_each_member's_sign": {"agree": 2, "disagree": 0}, "on_each_pair's_order": {"agree": 1, "disagree": 0}}, "all methods": {"on_each_member's_sign": {"agree": 2, "disagree": 0}, "on_each_pair's_order": {"agree": 1, "disagree": 0}}, "HSE06-D3(BJ) against r²SCAN+rVV10": {"on_each_member's_sign": {"agree": 2, "disagree": 0}, "on_each_pair's_order": {"agree": 1, "disagree": 0}, "mean_difference": 0.305, "mean_absolute_difference_as_percent_of_the_mean_size": 13.1, "mean_absolute_difference_in_changes_between_members_as_percent_of_their_mean_size": 63.6}, "rev-vdW-DF2 against r²SCAN+rVV10": {"on_each_member's_sign": {"agree": 2, "disagree": 0}, "on_each_pair's_order": {"agree": 1, "disagree": 0}, "mean_difference": -0.03, "mean_absolute_difference_as_percent_of_the_mean_size": 2.1, "mean_absolute_difference_in_changes_between_members_as_percent_of_their_mean_size": 90.9}, "CCSD(T) on a cluster against r²SCAN+rVV10": {"on_each_member's_sign": {"agree": 2, "disagree": 0}, "on_each_pair's_order": {"agree": 1, "disagree": 0}, "mean_difference": 0.34, "mean_absolute_difference_as_percent_of_the_mean_size": 14.6, "mean_absolute_difference_in_changes_between_members_as_percent_of_their_mean_size": 0.0}, "RPBE against r²SCAN+rVV10": {"on_each_member's_sign": {"agree": 2, "disagree": 0}, "on_each_pair's_order": {"agree": 1, "disagree": 0}, "mean_difference": 0.645, "mean_absolute_difference_as_percent_of_the_mean_size": 27.6, "mean_absolute_difference_in_changes_between_members_as_percent_of_their_mean_size": 518.2}, "ωB97M-V on a cluster against r²SCAN+rVV10": {"on_each_member's_sign": {"agree": 2, "disagree": 0}, "on_each_pair's_order": {"agree": 1, "disagree": 0}, "mean_difference": 0.165, "mean_absolute_difference_as_percent_of_the_mean_size": 7.1, "mean_absolute_difference_in_changes_between_members_as_percent_of_their_mean_size": 27.3}}}, {"quantity": "the saddle's energy from the gas, in eV", "methods_and_checks": ["Plane-wave PAW DFT on slabs in VASP 6.6.1, with no zero-point terms. A learned potential proposed the structures, r²SCAN+rVV10 converged them, and any other method is a single point on those. Where 17 saddles from the same search were set against experiments, mostly for small molecules on silicon and metals, r²SCAN+rVV10's energy from the gas was off by 0.38 eV on average (70% of their mean size), and too low in 16. Against seven measured activation energies of eliminations from silanes, halodisilanes and germanes in the gas, r²SCAN+rVV10 with zero-point terms was off by 0.18 eV on average (8%), and missed our mark on the changes between like reactions (0.28 eV off, or about 100% of their mean size). On those molecules ωB97M-V (7%) and CCSD(T) (5%) met our marks. The highest step of one atom's removal didn't predict the measured activation energies of eight whole etches of Si and SiO₂, and missed our mark. Three of those, all by halogens or their atoms, had a stage for which no path to a stable product was found, and the other five were off by 0.8 eV on average (about 80%). These checks, and any counts of repeated searches, are from calculations in our DFT code, another code. The quickest 26 of 28 steps that were searched afresh in both codes had the same sort of outcome, though in one a search found only a part of the path. Their r²SCAN+rVV10 barriers and other energies differed by a mean 0.018 eV (under 2%), and by at most 0.05 eV but for two reaction energies (0.13 and 0.28 eV), whose searches probably found different products. The other 2 weren't compared. RPBE has no dispersion term, so can put a state that dispersion binds, as it does a large adsorbed molecule, far too high. The methods' agreement is therefore also counted without it. A value “on a cluster” is a hybrid's on the slab, corrected to the named method on a cluster that is cut from it, and so isn't independent of that hybrid's."], "members": [{"member": "1, (*O)₂SiF₂, bond to *O (a back bond)", "r²SCAN+rVV10": 1.93, "CCSD(T) on a cluster": 2.31, "HSE06-D3(BJ)": 2.25, "rev-vdW-DF2": 1.92, "RPBE": 2.64, "ωB97M-V on a cluster": 2.14}, {"member": "2, (*O)SiF₃, bond to *O (a back bond)", "r²SCAN+rVV10": 1.95, "CCSD(T) on a cluster": 2.39, "HSE06-D3(BJ)": 2.39, "rev-vdW-DF2": 2.05, "RPBE": 3.35, "ωB97M-V on a cluster": 2.21}], "agreement": {"margin": 0.03, "all methods but CCSD(T) on a cluster and RPBE and ωB97M-V on a cluster": {"on_each_member's_sign": {"agree": 2, "disagree": 0}, "on_each_pair's_order": {"agree": 0, "disagree": 0, "too_close_to_tell": 1}}, "all methods": {"on_each_member's_sign": {"agree": 2, "disagree": 0}, "on_each_pair's_order": {"agree": 0, "disagree": 0, "too_close_to_tell": 1}}, "HSE06-D3(BJ) against r²SCAN+rVV10": {"on_each_member's_sign": {"agree": 2, "disagree": 0}, "on_each_pair's_order": {"agree": 0, "disagree": 0, "too_close_to_tell": 1}, "mean_difference": 0.38, "mean_absolute_difference_as_percent_of_the_mean_size": 19.6, "mean_absolute_difference_in_changes_between_members_as_percent_of_their_mean_size": null}, "rev-vdW-DF2 against r²SCAN+rVV10": {"on_each_member's_sign": {"agree": 2, "disagree": 0}, "on_each_pair's_order": {"agree": 0, "disagree": 0, "too_close_to_tell": 1}, "mean_difference": 0.045, "mean_absolute_difference_as_percent_of_the_mean_size": 2.8, "mean_absolute_difference_in_changes_between_members_as_percent_of_their_mean_size": null}, "CCSD(T) on a cluster against r²SCAN+rVV10": {"on_each_member's_sign": {"agree": 2, "disagree": 0}, "on_each_pair's_order": {"agree": 0, "disagree": 0, "too_close_to_tell": 1}, "mean_difference": 0.41, "mean_absolute_difference_as_percent_of_the_mean_size": 21.1, "mean_absolute_difference_in_changes_between_members_as_percent_of_their_mean_size": null}, "RPBE against r²SCAN+rVV10": {"on_each_member's_sign": {"agree": 2, "disagree": 0}, "on_each_pair's_order": {"agree": 0, "disagree": 0, "too_close_to_tell": 1}, "mean_difference": 1.06, "mean_absolute_difference_as_percent_of_the_mean_size": 54.4, "mean_absolute_difference_in_changes_between_members_as_percent_of_their_mean_size": null}, "ωB97M-V on a cluster against r²SCAN+rVV10": {"on_each_member's_sign": {"agree": 2, "disagree": 0}, "on_each_pair's_order": {"agree": 0, "disagree": 0, "too_close_to_tell": 1}, "mean_difference": 0.235, "mean_absolute_difference_as_percent_of_the_mean_size": 12.1, "mean_absolute_difference_in_changes_between_members_as_percent_of_their_mean_size": null}}}, {"quantity": "the adsorption energy, in eV", "methods_and_checks": ["Plane-wave PAW DFT on slabs in VASP 6.6.1, with no zero-point terms. A learned potential proposed the structures, r²SCAN+rVV10 converged them, and any other method is a single point on those. Where 17 saddles from the same search were set against experiments, mostly for small molecules on silicon and metals, r²SCAN+rVV10's energy from the gas was off by 0.38 eV on average (70% of their mean size), and too low in 16. Against seven measured activation energies of eliminations from silanes, halodisilanes and germanes in the gas, r²SCAN+rVV10 with zero-point terms was off by 0.18 eV on average (8%), and missed our mark on the changes between like reactions (0.28 eV off, or about 100% of their mean size). On those molecules ωB97M-V (7%) and CCSD(T) (5%) met our marks. The highest step of one atom's removal didn't predict the measured activation energies of eight whole etches of Si and SiO₂, and missed our mark. Three of those, all by halogens or their atoms, had a stage for which no path to a stable product was found, and the other five were off by 0.8 eV on average (about 80%). These checks, and any counts of repeated searches, are from calculations in our DFT code, another code. The quickest 26 of 28 steps that were searched afresh in both codes had the same sort of outcome, though in one a search found only a part of the path. Their r²SCAN+rVV10 barriers and other energies differed by a mean 0.018 eV (under 2%), and by at most 0.05 eV but for two reaction energies (0.13 and 0.28 eV), whose searches probably found different products. The other 2 weren't compared. RPBE has no dispersion term, so can put a state that dispersion binds, as it does a large adsorbed molecule, far too high. The methods' agreement is therefore also counted without it. A value “on a cluster” is a hybrid's on the slab, corrected to the named method on a cluster that is cut from it, and so isn't independent of that hybrid's."], "members": [{"member": "1, (*O)₂SiF₂, bond to *O (a back bond)", "r²SCAN+rVV10": -0.35, "CCSD(T) on a cluster": -0.31, "HSE06-D3(BJ)": -0.3, "rev-vdW-DF2": -0.28, "RPBE": 0.07, "ωB97M-V on a cluster": -0.32}, {"member": "2, (*O)SiF₃, bond to *O (a back bond)", "r²SCAN+rVV10": -0.44, "CCSD(T) on a cluster": -0.33, "HSE06-D3(BJ)": -0.34, "rev-vdW-DF2": -0.36, "RPBE": 0.02, "ωB97M-V on a cluster": -0.33}], "agreement": {"margin": 0.03, "all methods but CCSD(T) on a cluster and RPBE and ωB97M-V on a cluster": {"on_each_member's_sign": {"agree": 2, "disagree": 0}, "on_each_pair's_order": {"agree": 1, "disagree": 0}}, "all methods": {"on_each_member's_sign": {"agree": 0, "disagree": 1, "too_close_to_tell": 1}, "on_each_pair's_order": {"agree": 0, "disagree": 0, "too_close_to_tell": 1}}, "HSE06-D3(BJ) against r²SCAN+rVV10": {"on_each_member's_sign": {"agree": 2, "disagree": 0}, "on_each_pair's_order": {"agree": 1, "disagree": 0}, "mean_difference": 0.075, "mean_absolute_difference_as_percent_of_the_mean_size": 19.0, "mean_absolute_difference_in_changes_between_members_as_percent_of_their_mean_size": 55.6}, "rev-vdW-DF2 against r²SCAN+rVV10": {"on_each_member's_sign": {"agree": 2, "disagree": 0}, "on_each_pair's_order": {"agree": 1, "disagree": 0}, "mean_difference": 0.075, "mean_absolute_difference_as_percent_of_the_mean_size": 19.0, "mean_absolute_difference_in_changes_between_members_as_percent_of_their_mean_size": 11.1}, "CCSD(T) on a cluster against r²SCAN+rVV10": {"on_each_member's_sign": {"agree": 2, "disagree": 0}, "on_each_pair's_order": {"agree": 0, "disagree": 0, "too_close_to_tell": 1}, "mean_difference": 0.075, "mean_absolute_difference_as_percent_of_the_mean_size": 19.0, "mean_absolute_difference_in_changes_between_members_as_percent_of_their_mean_size": 77.8}, "RPBE against r²SCAN+rVV10": {"on_each_member's_sign": {"agree": 0, "disagree": 1, "too_close_to_tell": 1}, "on_each_pair's_order": {"agree": 1, "disagree": 0}, "mean_difference": 0.44, "mean_absolute_difference_as_percent_of_the_mean_size": 111.4, "mean_absolute_difference_in_changes_between_members_as_percent_of_their_mean_size": 44.4}, "ωB97M-V on a cluster against r²SCAN+rVV10": {"on_each_member's_sign": {"agree": 2, "disagree": 0}, "on_each_pair's_order": {"agree": 0, "disagree": 0, "too_close_to_tell": 1}, "mean_difference": 0.07, "mean_absolute_difference_as_percent_of_the_mean_size": 17.7, "mean_absolute_difference_in_changes_between_members_as_percent_of_their_mean_size": 88.9}}}, {"quantity": "the reaction energy, in eV", "methods_and_checks": ["Plane-wave PAW DFT on slabs in VASP 6.6.1, with no zero-point terms. A learned potential proposed the structures, r²SCAN+rVV10 converged them, and any other method is a single point on those. Where 17 saddles from the same search were set against experiments, mostly for small molecules on silicon and metals, r²SCAN+rVV10's energy from the gas was off by 0.38 eV on average (70% of their mean size), and too low in 16. Against seven measured activation energies of eliminations from silanes, halodisilanes and germanes in the gas, r²SCAN+rVV10 with zero-point terms was off by 0.18 eV on average (8%), and missed our mark on the changes between like reactions (0.28 eV off, or about 100% of their mean size). On those molecules ωB97M-V (7%) and CCSD(T) (5%) met our marks. The highest step of one atom's removal didn't predict the measured activation energies of eight whole etches of Si and SiO₂, and missed our mark. Three of those, all by halogens or their atoms, had a stage for which no path to a stable product was found, and the other five were off by 0.8 eV on average (about 80%). These checks, and any counts of repeated searches, are from calculations in our DFT code, another code. The quickest 26 of 28 steps that were searched afresh in both codes had the same sort of outcome, though in one a search found only a part of the path. Their r²SCAN+rVV10 barriers and other energies differed by a mean 0.018 eV (under 2%), and by at most 0.05 eV but for two reaction energies (0.13 and 0.28 eV), whose searches probably found different products. The other 2 weren't compared. RPBE has no dispersion term, so can put a state that dispersion binds, as it does a large adsorbed molecule, far too high. The methods' agreement is therefore also counted without it. A value “on a cluster” is a hybrid's on the slab, corrected to the named method on a cluster that is cut from it, and so isn't independent of that hybrid's."], "members": [{"member": "1, (*O)₂SiF₂, bond to *O (a back bond)", "note": "It's to the lowest product found, which is at another bond or site than the path. The path's own is -0.15 eV in r²SCAN+rVV10.", "r²SCAN+rVV10": -0.3, "HSE06-D3(BJ)": -0.14, "rev-vdW-DF2": -0.21, "RPBE": 0.37}, {"member": "2, (*O)SiF₃, bond to *O (a back bond)", "note": "It's to the lowest product found. The path's own is -0.02 eV in r²SCAN+rVV10.", "r²SCAN+rVV10": -0.12, "HSE06-D3(BJ)": -0.05, "rev-vdW-DF2": -0.18, "RPBE": -0.29}], "agreement": {"margin": 0.03, "all methods but RPBE": {"on_each_member's_sign": {"agree": 2, "disagree": 0}, "on_each_pair's_order": {"agree": 0, "disagree": 0, "too_close_to_tell": 1}}, "all methods": {"on_each_member's_sign": {"agree": 1, "disagree": 1}, "on_each_pair's_order": {"agree": 0, "disagree": 1}}, "HSE06-D3(BJ) against r²SCAN+rVV10": {"on_each_member's_sign": {"agree": 2, "disagree": 0}, "on_each_pair's_order": {"agree": 1, "disagree": 0}, "mean_difference": 0.115, "mean_absolute_difference_as_percent_of_the_mean_size": 54.8, "mean_absolute_difference_in_changes_between_members_as_percent_of_their_mean_size": 50.0}, "rev-vdW-DF2 against r²SCAN+rVV10": {"on_each_member's_sign": {"agree": 2, "disagree": 0}, "on_each_pair's_order": {"agree": 0, "disagree": 0, "too_close_to_tell": 1}, "mean_difference": 0.015, "mean_absolute_difference_as_percent_of_the_mean_size": 35.7, "mean_absolute_difference_in_changes_between_members_as_percent_of_their_mean_size": 83.3}, "RPBE against r²SCAN+rVV10": {"on_each_member's_sign": {"agree": 1, "disagree": 1}, "on_each_pair's_order": {"agree": 0, "disagree": 1}, "mean_difference": 0.25, "mean_absolute_difference_as_percent_of_the_mean_size": 200.0, "mean_absolute_difference_in_changes_between_members_as_percent_of_their_mean_size": 466.7}}}]}